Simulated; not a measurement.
{"formula": "BiAlO3", "space_group": "R3c", "property": "second-order optical susceptibility", "method": {"name": "r²SCAN perturbation theory to third order, for the electrons at low frequency with the ions held", "program": "The DFT code, with our own scripts for the figures over directions", "known_error": "In our tests on 17 crystals with gaps over 1.5 eV in r²SCAN, a main entry was typically 15% from the one measured with infrared light and at worst 3 times it, in NaNO₂, and small entries were far rougher."}, "notes": ["The response has local fields but no excitons, and keeps r²SCAN's own gap, which is about 4.3 eV on its k-mesh, though a mesh can miss the band edges.", "d is half of χ⁽²⁾, in Voigt's notation with x along a and z along c. Symmetry, and Kleinman's at low frequency, gives the entries that aren't listed, and all change sign in the inverted crystal.", "A powder's d is Kurtz and Perry's root mean square over orientations, which ignores phase matching. The largest d is a size, without its sign.", "Where a cation has a lone pair, as Pb, Bi and Sn can, r²SCAN can greatly overstate the polar distortion, as it did in PbTiO₃ and Sn₂P₂S₆.", "The tests that give the known error had no compound of Bi.", "The values leave out spin–orbit coupling.", "The remaining notes are on the crystal's structure and ground state.", "The measured crystal that matches it was made under high pressure, and may be only metastable at normal pressure.", "A real form can lie above another if it is made at high pressure or temperature. DFT can also misrank two forms, as r²SCAN puts rutile above anatase, and hcp Co above bcc.", "With spin–orbit coupling a gap in r²SCAN is usually too narrow, so it needn't be nearer the real one than the gap without."], "caution": "The crystal's structure or ground state is in some doubt; see the notes after the results.", "structure": {"cell": {"a": 5.373, "c": 13.357}, "sites": [["Bi", "6a", 0, 0, 0], ["Al", "6a", 0, 0, 0.2241], ["O", "18b", 0.1353, 0.3445, 0.295]], "relaxed_in": "r²SCAN", "starting_structure": "a measured one from the Crystallography Open Database"}, "values": {"powder_d_pm_per_V": 9.97, "largest_d_with_pump_and_harmonic_polarised_alike_pm_per_V": 14.1, "light_polarised_for_that_d": "at θ = 59° from z and φ = −30° from x", "d_pm_per_V": {"d31": -9.07, "d22": -5.57, "d33": -2.09}, "refractive_indices_for_light_polarised": {"across c": 2.351, "along c": 2.289}, "miller_ratio_pm_per_V": 0.115}, "ground_state": {"method": "r²SCAN", "program": "dft", "energy_above_hull_meV_per_atom": 53, "magnetic_order": "none"}, "notes_on_the_results": {"notes": ["Miller's ratio is the powder's d over the cube of the mean linear susceptibility. The run bounds its own numerical error at 0.04 pm/V in an entry of d.", "The remaining notes are on the crystal's structure and ground state.", "Another structure of this formula, one built by analogy with a form of BiGaO₃, in space group Pcca, lies 7 meV per atom below the crystal.", "Without spin–orbit coupling, a wide gap in r²SCAN of an oxide of Bi is typically within about 10% of the measured edge of absorption."]}, "run_times": {"this_property": ["r²SCAN DFPT Raman tensors and χ⁽²⁾ with their ground state (10 atoms, 3×3×3 k-mesh, 8×8×8 k-mesh for the field's response in a reduced basis): 4.3 min on 16 vCPUs (AMD EPYC)."]}}